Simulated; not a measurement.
{"formula": "NaScVCl6", "space_group": "P-31c", "property": "magnetic ground state among collinear orders", "method": {"name": "r²SCAN+U (U = 1 eV on V)", "program": "dft", "known_error": "On oxides and halides with a U in our tests, it told rightly whether a magnet has a net moment or is an antiferromagnet in 158 of 184, missed measured ordered moments by 0.3 μB on average, and gave an order to 10 of 11 that really have none. Its competing phases and elements may have used any of our builds. Put on one zero, their energies agreed within 0.13 meV per atom in nine of ten, but about one magnetic run in fifty ended in another state."}, "notes": ["The moments are spins alone, and a site's is that within a sphere whose radius is about 0.4 of its atom's shortest bond.", "In our tests on five chlorides and bromides, the gap in r²SCAN with a U was up to 1.5 eV too narrow."], "caution": "Some of these results are doubtful; see the notes after them.", "values": {"magnetic_order": "ferromagnetic", "kind_of_order_is_decided_in_this_method": false, "net_moment_μB_per_formula_unit": 3.0, "magnetisation_T": 0.16, "site_moments_μB": {"V": 2.49}, "list_of_orders": [{"order": "parallel spins", "energy_meV_per_magnetic_atom": 0}, {"order": "spins opposed in none of the V–V pairs at 6.39 Å and half at 7.18 Å", "energy_meV_per_magnetic_atom": 0.0}, {"order": "spins opposed in none of the V–V pairs at 6.39 Å and all at 7.18 Å", "energy_meV_per_magnetic_atom": 0.1}, {"order": "spins opposed in 2/3 of the V–V pairs at 6.39 Å and 1/3 at 7.18 Å", "energy_meV_per_magnetic_atom": 0.2}]}, "structure": {"cell": {"a": 6.389, "c": 12.326}, "sites": [["Na", "2b", 0, 0, 0], ["Sc", "2c", "1/3", "2/3", 0.25], ["V", "2d", "2/3", "1/3", 0.25], ["Cl", "12i", -0.0006, 0.3564, 0.6352]], "relaxed_in": "r²SCAN+U (U = 1 eV on V)", "starting_structure": "a calculated one from the Alexandria database"}, "ground_state": {"method": "r²SCAN+U", "program": "dft", "energy_above_hull_meV_per_atom": 0}, "notes_on_the_results": {"notes": ["By their coarse meshes of k-points, the list's energies can be several meV off.", "The lowest orders that were compared lie within 1 meV per magnetic atom of each other, so in this method the crystal would order only below about 10 K, if at all, unless other pairs of spins couple more strongly.", "The magnetic order is undecided, since the lowest states are too close to rank with confidence. One of them has opposed spins and no net moment, and the values are for another.", "This is the lowest state found from seven collinear starts. The list's distances and energies, per V, are from rougher runs with fewer k-points, on the structure relaxed from parallel spins. The list leaves out further states, from +0.2 up."]}}